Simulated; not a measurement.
{"formula": "Ba2P7Br", "space_group": "P2_1/m", "property": "Seebeck coefficient against doping and temperature", "of": {"carriers": "holes"}, "method": {"name": "Boltzmann equation at a constant relaxation time, on HSE06's bands with spin–orbit coupling, as our own script fitted them to its levels and r²SCAN's", "program": "The DFT code and BoltzTraP2 26.3.1", "known_error": "In our only tests with gaps over 1 eV in r²SCAN, on three oxides and TiCoSb, whose gaps reach 2.2 eV, it fell short of all 14 measured coefficients, typically by a third. Our checks add no k-points between the lines that a note describes, so a value can occasionally be off by several times what they show, above all where many bands cross near an edge, as in a supercell."}, "notes": ["Each mass is that of one parabolic band with as many holes and the same conductivity or Seebeck coefficient.", "While one sign of carrier conducts, the coefficient depends on how the relaxation time changes with energy, and not on its length. The second set of values has scattering in proportion to the density of states, which in doped crystals missed measurements by more, nearly always falling short, and sometimes had the wrong sign.", "The highest power factor is sought among the dopings of 10¹⁷ to 10²¹ per cm³ that give the coefficient the carriers' own sign, and leave the Fermi level within 0.5 eV of the gap.", "Doping only moves the Fermi level in the static crystal's bands, which is crude at 10²¹ per cm³. Phonon drag and polarons are left out, and whether the crystal can be so doped or so heated isn't calculated.", "The remaining notes are on the crystal's structure and ground state.", "The gap in r²SCAN+rVV10 is typically 20 to 30% too narrow, by our tests."], "caution": "Some of these results are doubtful; see the notes after them.", "values": {"net_doping_per_cm3": [1e+18, 1e+19, 1e+20, 1e+21], "seebeck_coefficient_microvolt_per_K": {"300 K": [549, 352, 166, 45], "600 K": [640, 442, 248, 77], "900 K": [685, 487, 290, 104]}, "seebeck_coefficient_with_scattering_by_density_of_states_microvolt_per_K": {"300 K": [509, 312, 118, 31], "600 K": [584, 386, 192, 47], "900 K": [634, 436, 240, 65]}, "seebeck_coefficient_by_axis_microvolt_per_K": {"best conducting": {"300 K": [550, 353, 167, 46], "600 K": [641, 443, 250, 76], "900 K": [685, 486, 290, 100]}, "second": {"300 K": [531, 333, 144, -5], "600 K": [606, 408, 214, 68], "900 K": [672, 474, 281, 142]}, "third": {"300 K": [null, null, null, null], "600 K": [null, null, null, null], "900 K": [null, null, null, null]}}, "conductivity_over_relaxation_time_1e18_per_ohm_m_s": {"300 K": [0.045, 0.45, 4.3, 31], "600 K": [0.038, 0.38, 3.6, 28], "900 K": [0.031, 0.31, 3.0, 24]}, "conductivity_over_relaxation_time_by_axis_1e18_per_ohm_m_s": {"best conducting": {"300 K": [0.13, 1.2, 12, 90], "600 K": [0.11, 1.1, 10, 79], "900 K": [0.088, 0.88, 8.6, 67]}, "second": {"300 K": [0.0086, 0.085, 0.77, 2.8], "600 K": [0.0058, 0.058, 0.53, 2.6], "900 K": [0.0043, 0.042, 0.4, 2.7]}, "third": {"300 K": [null, null, null, null], "600 K": [null, null, null, null], "900 K": [null, null, null, null]}}, "fermi_level_below_the_valence_band_top_eV": {"300 K": [-0.1, -0.04, 0.03, 0.18], "600 K": [-0.27, -0.15, -0.02, 0.17], "900 K": [-0.45, -0.27, -0.09, 0.15]}, "conductivity_mass_in_electron_masses": {"300 K": [0.63, 0.63, 0.66, 0.9], "600 K": [0.75, 0.75, 0.77, 1.0], "900 K": [0.9, 0.91, 0.93, 1.2]}, "seebeck_mass_in_electron_masses": {"300 K": [1.5, 1.5, 1.5, 1.5], "600 K": [1.6, 1.6, 1.6, 1.3], "900 K": [1.5, 1.5, 1.5, 1.3]}, "highest_power_factor_over_relaxation_time_1e10_W_per_m_K2_s": {"300 K": 12, "600 K": 27, "900 K": 34}, "doping_at_that_power_factor_per_cm3": {"300 K": 3e+20, "600 K": 3e+20, "900 K": 4e+20}, "seebeck_coefficient_at_that_power_factor_microvolt_per_K": {"300 K": 110, "600 K": 165, "900 K": 179}, "gap_of_these_bands_eV": 2.17}, "structure": {"cell": {"a": 6.323, "b": 6.851, "c": 11.892, "beta": 95.88}, "sites": [["Ba", "2e", 0.0666, 0.25, 0.352], ["Ba", "2e", 0.2869, 0.25, 0.9543], ["P", "2e", 0.4921, 0.25, 0.551], ["P", "2e", 0.8313, 0.25, 0.5929], ["P", "2e", 0.8328, 0.25, 0.7767], ["P", "4f", 0.3588, 0.079, 0.687], ["P", "4f", 0.3735, 0.5045, 0.1961], ["Br", "2e", 0.8459, 0.25, 0.0853]], "relaxed_in": "r²SCAN+rVV10", "starting_structure": "a calculated one from the Materials Project"}, "ground_state": {"method": "r²SCAN+rVV10", "program": "dft", "energy_above_hull_meV_per_atom": 0, "magnetic_order": "none"}, "notes_on_the_results": {"notes": ["The bands are r²SCAN's, corrected by a fit to HSE06's own levels at 35 k-points. Near the edges the fit misses a point that is left out of it by about 3 meV, on average.", "The bands have a gap of 2.17 eV, against a gap of 1.73 eV in r²SCAN with spin–orbit coupling.", "Within 0.3 eV of their top, the valence bands have maxima at the zone-boundary point k = (0, 0, 0.5) (one valley) and at Γ (one valley, 0.09 eV lower). Here k is in the reciprocal axes of the conventional cell. Valleys with a barrier of under 15 meV between them count as one. Where two bands cross, the interpolation can make the crossing look like a valley.", "The sums count the calculated bands' states within 1.2 eV of the band edges, with BoltzTraP2's limit on the Fermi function's argument (fd._FD_XMAX) set to 60. For the second set, our script finds the mean squared velocity at each energy in bins of 0.005 meV, on up to eight randomly shifted k-meshes.", "BoltzTraP2 interpolated the bands from 1,397 k-points that symmetry leaves distinct, and misses further points near the edges by about 1 meV. The crystal's lattice planes lie up to 11.8 Å apart, so each k-point near a band edge was put on a line of 16 across the zone, at right angles to those planes. As a check, the sums were repeated with lines of half as many, and with a Fourier series that is smoother from one line to the next, each time with other random shifts. That changes the given tables of Seebeck coefficients and conductivities by 3% or less, with a coefficient's size taken as at least 86 μV/K and at most 500. The values along an axis are null wherever it conducts under 2% as well as the best, since the fit's errors of a few meV can exceed the bands' own dispersion along it.", "The values without an axis are for grains of all orientations side by side. In so low a symmetry the axes are the conductivity's principal ones, which are found anew at each doping and temperature. It can conduct under 5% as well along the second and along the third as it does at best, so the coefficient there is of little use."]}, "run_times": {"this_property": ["r²SCAN single point (20 atoms, 24 k-points): 21 s on 4 vCPUs (Intel Xeon).", "r²SCAN single point (20 atoms, 80 k-points): 11 s on 16 vCPUs (AMD EPYC).", "r²SCAN single point with band energies, 2 runs (20 atoms, 24 k-points): 10 s (bands at 44 k-points) and 15 s (bands at 75 k-points) on 16 vCPUs (AMD EPYC).", "r²SCAN+SOC single point with band energies, 8 runs (20 atoms, 24 k-points): from 15 s (bands at 5 k-points) to 96 s (bands at 97 k-points) on 16 vCPUs (AMD EPYC), summing to 6.8 min.", "Gaussian-process model of a hybrid's correction to the bands, 3 runs: 2 s each on 4 vCPUs, summing to 6 s.", "HSE06+SOC single point with band energies, 2 runs (20 atoms, 8 k-points, light settings): 2.4 min (bands at 12 k-points) and 3.4 min (bands at 18 k-points) on 16 vCPUs (AMD EPYC).", "r²SCAN+SOC single point with band energies, 10 runs (20 atoms, 24 k-points): from 84 s to 4.3 min (both of those: bands at 104 k-points) on 16 vCPUs (Intel Xeon), summing to 32 min.", "BoltzTraP2, band interpolation and Boltzmann transport, 3 runs (20 atoms, 14 bands): from 14 s (705 irreducible k-points) to 23 s (1,397 irreducible k-points) on 4 vCPUs (AMD EPYC), summing to 59 s.", "BoltzTraP2, band interpolation and search for valleys (20 atoms, 14 bands, 360 irreducible k-points): 4 s on 4 vCPUs (AMD EPYC).", "Together these used 12 vCPU-hours."]}}